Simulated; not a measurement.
{"formula": "BPS4", "space_group": "P222", "property": "spin–orbit splittings at the band edges", "method": {"name": "r²SCAN with spin–orbit coupling", "program": "dft", "known_error": "In our tests on 11 semiconductors with no atom heavier than tellurium, r²SCAN's split-off energies were typically 5% under the measured ones (in Carrier and Wei, arXiv:cond-mat/0403409), while its gaps are usually too narrow, and its spin splittings have had only one test against measurement (Sakano et al., arXiv:1205.3005)."}, "notes": ["The bands, and so the gap, were made self-consistent with spin–orbit coupling, with no atom moved.", "Coordinates of k are in the reciprocal axes of the conventional cell.", "The remaining notes are on the crystal's structure and ground state.", "The gap in r²SCAN+rVV10 is typically 20 to 30% too narrow, by our tests."], "caution": "The crystal's structure or ground state is in some doubt; see the notes after the results.", "values": {"r²SCAN_gap_without_the_coupling_eV": 2.59, "r²SCAN_gap_with_the_coupling_eV": 2.59, "valence_top_at": "zone-boundary point k = (0, 0.5, 0)", "conduction_bottom_at": "zone-boundary point k = (0.5, 0.5, 0)", "valence_spin_splitting_meV": 0, "valence_spin_splitting_coefficient_α_eV_Å": "under 0.05", "conduction_spin_splitting_meV": 0, "conduction_spin_splitting_coefficient_α_eV_Å": "under 0.05"}, "measured": ["Measured on BPS4 (alloy, Ibam): band gap 3.3 eV (UV-vis-NIR spectroscopy)."], "structure": {"cell": {"a": 5.27, "b": 5.265, "c": 9.187}, "sites": [["B", "1a", 0, 0, 0], ["B", "1g", 0, 0.5, 0.5], ["P", "1b", 0.5, 0, 0], ["P", "1d", 0, 0, 0.5], ["S", "4u", 0.2042, 0.2667, 0.3871], ["S", "4u", 0.2351, 0.2033, 0.8863]], "relaxed_in": "r²SCAN+rVV10", "starting_structure": "a calculated one from the Open Quantum Materials Database"}, "ground_state": {"method": "r²SCAN+rVV10", "program": "dft", "energy_above_hull_meV_per_atom": 12, "magnetic_order": "none"}, "notes_on_the_results": {"notes": ["Without the coupling, neither edge is a threefold level that lies clear of the other bands, so no split-off energy is given.", "Spins at the valence edge: the band's two branches lie within 1 meV of each other. Near the zone-boundary point k = (0, 0.5, 0) they have no splitting that is linear in k, or one with a coefficient under 0.05 eV Å.", "Spins at the conduction edge: the band's two branches lie within 1 meV of each other. Near the zone-boundary point k = (0.5, 0.5, 0) they have no splitting that is linear in k, or one with a coefficient under 0.05 eV Å. The fit gives about 0.019, which is too small to be resolved here.", "The remaining notes are on the crystal's structure and ground state.", "The crystal lies 12 meV per atom above another structure of this formula, one from our own calculations in space group P2_1/c, whose strongest bonds, judged by their lengths, form layers."]}, "run_times": {"this_property": ["r²SCAN single point, 2 runs (12 atoms): 7 s (36 k-points) and 14 s (150 k-points) on 4 vCPUs (AMD EPYC).", "r²SCAN single point with band energies (12 atoms, 36 k-points, bands at 72 k-points): 15 s on 16 vCPUs (Intel Xeon).", "r²SCAN single point with band energies, 2 runs (12 atoms, 36 k-points): 9 s (bands at 10 k-points) and 11 s (bands at 18 k-points) on 4 vCPUs (AMD EPYC).", "r²SCAN+SOC single point with band energies (12 atoms, 36 k-points, with a search for the band edges over many further k-points): 38 s on 16 vCPUs (AMD EPYC).", "Together these used 17 vCPU-minutes."]}}